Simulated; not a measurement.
{"series": "Ions by the loss of OH2 from Zn(OH2)X2, in the gas", "what_changes": "the ligand X", "about": "These values are gathered from the members' own records, and the series may have further members that aren't given here. A pair of members is compared in the methods that have both. The methods disagree on it if two put it in opposite orders, each by more than any stated margin, and it's otherwise too close to tell if one is within that margin. Signs are counted likewise. A percentage is null where the mean size is within the margin. Agreement between methods doesn't show that they're right.", "quantities": [{"quantity": "the threshold at 0 K of dissociative ionisation, in eV", "methods_and_checks": ["A threshold is the least energy that an electron has to bring for the parts at rest, with no barrier or resonance calculated, and a negative one means that the step gives out energy. Single points in PySCF, in a triple-zeta basis with diffuse functions (quadruple zeta for CCSD(T)), on ωB97X-D3(BJ) structures, with a shared spin–orbit shift and, unless the value is vertical, zero-point energy. A member may never have been made. Each ion has the lowest form that any start reached. Other isomers weren't searched for, and may lie lower. The check that follows covers only the members that are marked as within it. On 16 measured thresholds of dissociative ionisation (of halomethanes, three hydrides and three carbonyls), ωB97M-V is off by a mean of 0.25 eV (2.1%), which passes the limit of 3% that was set beforehand, as do its trends."], "members": [{"member": "e⁻ + ZnEt2(OH2) → ZnEt2⁺ + H2O + 2 e⁻ (X = Et)", "ωB97M-V": 8.42, "PBE0-D3(BJ)": 8.1, "r²SCAN-D4": 8.05, "B2GP-PLYP-D3(BJ)": 8.28, "CCSD(T)": 8.46}, {"member": "e⁻ + ZnCl2(OH2) → ZnCl2⁺ + H2O + 2 e⁻ (X = Cl)", "ωB97M-V": 12.28, "PBE0-D3(BJ)": 11.96, "r²SCAN-D4": 11.82, "B2GP-PLYP-D3(BJ)": 12.23, "CCSD(T)": 12.32}], "agreement": {"margin": 0.05, "all methods": {"on_each_member's_sign": {"agree": 2, "disagree": 0}, "on_each_pair's_order": {"agree": 1, "disagree": 0}}, "PBE0-D3(BJ) against ωB97M-V": {"on_each_member's_sign": {"agree": 2, "disagree": 0}, "on_each_pair's_order": {"agree": 1, "disagree": 0}, "mean_difference": -0.32, "mean_absolute_difference_as_percent_of_the_mean_size": 3.1, "mean_absolute_difference_in_changes_between_members_as_percent_of_their_mean_size": 0.0}, "r²SCAN-D4 against ωB97M-V": {"on_each_member's_sign": {"agree": 2, "disagree": 0}, "on_each_pair's_order": {"agree": 1, "disagree": 0}, "mean_difference": -0.415, "mean_absolute_difference_as_percent_of_the_mean_size": 4.0, "mean_absolute_difference_in_changes_between_members_as_percent_of_their_mean_size": 2.3}, "B2GP-PLYP-D3(BJ) against ωB97M-V": {"on_each_member's_sign": {"agree": 2, "disagree": 0}, "on_each_pair's_order": {"agree": 1, "disagree": 0}, "mean_difference": -0.095, "mean_absolute_difference_as_percent_of_the_mean_size": 0.9, "mean_absolute_difference_in_changes_between_members_as_percent_of_their_mean_size": 2.3}, "CCSD(T) against ωB97M-V": {"on_each_member's_sign": {"agree": 2, "disagree": 0}, "on_each_pair's_order": {"agree": 1, "disagree": 0}, "mean_difference": 0.04, "mean_absolute_difference_as_percent_of_the_mean_size": 0.4, "mean_absolute_difference_in_changes_between_members_as_percent_of_their_mean_size": 0.0}}}]}